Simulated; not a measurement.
{"formula": "Ba2V3O8(OH)", "space_group": "P2_1/m", "property": "lattice thermal conductivity", "of": {"temperature_K": 300}, "method": {"name": "the phonons' Boltzmann equation by relaxation times, with three-phonon and isotope scattering but none by spins, and wave-like tunnelling between branches, on forces from r²SCAN+U", "program": "The DFT code and phono3py 4.13, with our own scripts for the force constants", "known_error": "In our tests near 300 K, some in PBEsol, crystals that were too anharmonic for this method or had imaginary modes came out at 0.3 to 4 times the measured value."}, "notes": ["The forces are those of the antiferromagnetic state that was calculated, at 0 K. Heat that the spins carry is left out, and so is their scattering of phonons. That scattering would lower the lattice's part, above all where the spins are disordered. In our test at 300 K, MnF₂, MnO and MnTe, and NiO and Fe₂O₃ with a U, came out at 0.7 to 1.4 times their measured conductivities, but Cr₂O₃ at 3.4 times.", "Hydrogen's zero-point motion is large, and its effect on the force constants is left out. An element's sites are numbered in the order in which the structure lists them.", "Wavevectors q are in the reciprocal axes of the conventional cell.", "The remaining notes are on the crystal's structure and ground state.", "In our tests on oxides, the gap in r²SCAN with a U missed measured ones by 0.5 eV on average, and was about as often too wide as too narrow.", "r²SCAN+U can choose the wrong magnetic order, or give one to a crystal that really has none."], "caution": "Some of these results are doubtful; see the notes after them.", "structure": {"cell": {"a": 7.887, "b": 6.154, "c": 9.18, "beta": 112.9}, "sites": [["Ba", "2e", 0.2624, 0.25, 0.7546], ["Ba", "2e", 0.6778, 0.25, 0.5878], ["V", "2a", 0, 0, 0], ["V", "2e", 0.0484, 0.25, 0.3339], ["V", "2e", 0.4361, 0.25, 0.1711], ["O", "2e", 0.1934, 0.25, 0.0483], ["O", "2e", 0.2699, 0.25, 0.4577], ["O", "2e", 0.5516, 0.25, 0.0507], ["O", "2e", 0.8243, 0.25, 0.9357], ["O", "2e", 0.9228, 0.25, 0.4447], ["O", "4f", 0.0071, 0.0125, 0.2189], ["O", "4f", 0.498, 0.03, 0.2909], ["H", "2e", 0.7229, 0.25, 0.9731]], "relaxed_in": "r²SCAN+U (U = 1 eV on V)", "starting_structure": "a measured one from the Crystallography Open Database"}, "values": {"conductivity_W_per_m_K": null}, "ground_state": {"method": "r²SCAN+U", "program": "dft", "energy_above_hull_meV_per_atom": 0, "magnetic_order": "antiferromagnetic"}, "notes_on_the_results": {"notes": ["The conductivity isn't settled, since the fitted force constants give imaginary phonons, among them one of 6i cm⁻¹ at q = (0, 0, 1/2) (in the Brillouin zone of P2_1/m), moving the atoms mostly along b, with 60% of its kinetic energy on Ba (49% on Ba1 and 11% on Ba2) and 37% on O (21% on O3), which may be the fit's error or a real instability.", "With the imaginary modes simply left out, phono3py gives 0.93 W/(m K) at 300 K, as a mean over directions, with principal values from 0.67 to 1.1. That is by relaxation times and tunnelling, and without four-phonon scattering. It may be far off, and counts as no value. In our test in DFT, five real crystals with modes of up to 110i cm⁻¹ came out at 0.3 to 1.9 times their measured conductivities.", "Its harmonic spectrum, by frozen waves, leaves it unsettled whether any mode is imaginary. The lowest came out at 6i cm⁻¹ at q = (0, 0, 1/2)."]}, "run_times": {"this_property": ["Drawing of randomly displaced supercells: 3 s on 4 vCPUs (Intel Xeon).", "r²SCAN+U single point, 74 runs (spin-polarised): from 37 s (120 atoms, 3 k-points) to 4.3 min (150 atoms, 9 k-points) on 16 vCPUs, summing to 2.3 h.", "PBEsol+U single point, 3 runs (30 atoms, spin-polarised): from 12 s (24 k-points) to 24 s (100 k-points) on 16 vCPUs (AMD EPYC), summing to 53 s.", "PBEsol+U search for the lowest filling of the orbitals (30 atoms, 9 k-points, spin-polarised, light settings): 1.9 min on 4 vCPUs (AMD EPYC).", "PBEsol+U relaxation (30 atoms, 24 k-points, spin-polarised, 7 steps): 28 s on 16 vCPUs (AMD EPYC).", "PBEsol+U single point with band energies, 2 runs (30 atoms, 100 k-points, spin-polarised): 37 s (bands at 43 k-points) and 61 s (bands at 111 k-points) on 16 vCPUs (AMD EPYC).", "PBEsol+U DFPT permittivity and Born charges with their ground state (30 atoms, 36 k-points, further k-points of its own for the field's response, spin-polarised): 3.0 min on 16 vCPUs (AMD EPYC).", "phono3py, harmonic phonons, after a fit of force constants to given forces (30 atoms, 175 q-points): 5.8 min on 16 vCPUs (Intel Xeon).", "phono3py, phonon Boltzmann transport by relaxation times with three-phonon scattering, after a fit of force constants to given forces (30 atoms, 175 q-points): 8.9 min on 16 vCPUs (Intel Xeon).", "Together these used 43 vCPU-hours."]}}